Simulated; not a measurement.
{"film": "amorphous In–Ga oxide (In:Ga = 1:5)", "defect": "one H in an oxygen vacancy", "method": "Plane-wave PAW DFT in VASP 6.6.1, with the potentials In_d, Ga_d_GW, Zn, O and H, at 450 eV, in a periodic amorphous cell of about 72 metal atoms, made self-consistent at the one k-point (¼, ¼, ¼). Each run begins with a rough one in PBEsol, which in a charged cell gives a BRMIX warning, as it starts from neutral atoms. Every run is a single point at a structure that r²SCAN relaxed in our DFT code, in a cell that a learned potential had quenched. A defect's structure is a minimum from a search about one site. It needn't be the lowest there, nor its charge the stable one. The cell has one defect for about 100 O, and a uniform background cancels any charge. Its O are matched to the perfect film's by the least movement, which also names any vacant site, and a distance from the defect is from the nearest of that site and its H. r²SCAN and LAK are meta-GGAs, and HSE06 is a screened hybrid. A quadrupole coupling, as NMR sees it, is C_Q = eQV_zz/h, where V_zz is the largest principal value in size of the electric field gradient at the nucleus, with the atoms at rest and no spin. η is that tensor's asymmetry, from 0 to 1, and near 1 the sign of C_Q means little. Q is 2.85783 for ²H, −25.58 for ¹⁷O, 772 for ¹¹⁵In, 107 for ⁷¹Ga and 122 for ⁶⁷Zn, in mb (Pyykkö, Mol. Phys. 116, 1328, 2018), the last good to 8%. The cores are frozen, so their polarisation is left out. The atoms described are any H, any hydroxyl's O, the nearest metal to any H on metal and, where electrons are trapped, the nearby metal or pair of metals whose spheres gain most s electrons in r²SCAN. Beside an H, those must also match the metals that hold the electrons in our DFT code. If that leaves no O or no metal, the most changed one is added, which is that within 4 Å whose 1s level the defect moves most, up or down. In, Ga and Zn count as bonded to O within 2.65, 2.35 and 2.5 Å, and to H within 2.45, 2.2 and 2.25, and H to O within 1.3.", "film's_making": "The film is modelled by 8 cubic, periodic and stoichiometric cells of 180 atoms, with no surface and no hydrogen of their own. A learned potential cooled each from a melt, at 10 K/ps from 1,900 to 700 K, at no pressure. r²SCAN relaxed the cells to zero pressure, though a cube keeps a shear stress of about 1 GPa, and aged them: it put a vacancy (neutral, and +2) or a proton at each O, or a hydride beside each metal atom, relaxed, undid that and relaxed again, and kept any form that was over 0.04 eV lower with no O–O or metal–metal bond. A wider search can still find lower ones. A sputtered or ALD film isn't made so, and its structure may differ.", "known_errors": "Against PySCF's r²SCAN with all electrons in 11 small molecules, the gradients at In, Ga and Zn were on average 10 to 12% too small with the usual potentials, and 2 to 4% with semicore ones, which free the next s and p shells. With either they were about 4% too small at O, and 3% too large at H. In four cells of amorphous InGaZnO₄, semicore potentials raised In's by 10%, Ga's by 9% and Zn's by 4%. No value here is corrected for that. In five defects' cells with the usual potentials, a cutoff of 600 eV or four k-points moved an element's in r²SCAN by under 1% on average. No larger cell was tried, and no second code has repeated a film.", "lab_check": "Against seven measured couplings of Zn, Ga and O in crystalline oxides and hydroxides, r²SCAN's median miss was 20%, which misses our bar of 15%, LAK's 20% and HSE06's 18%. r²SCAN's were 20 to 26% too small at three Ga, 43% at the one Zn, and up to 17% too large at three O. With semicore potentials, which we tried afterwards, its median miss was 18%. We found none at In or H, or in a film.", "series": "Quadrupole couplings: single H atoms in oxygen vacancies in amorphous In–Ga oxide (In:Ga = 1:5)", "cell": {"name": "cell 6, site 141", "atoms_with_no_defect": "In12 Ga60 O108", "side_Å": 13.13, "film's_density_g/cm³": 5.5}, "charge": "−1", "hydrogen_is": "H on metal", "metals_about_the_vacant_site_in_the_perfect_film": "InGa2", "atoms_within_4_Å_of_the_defect_or_described_below,_by_their_numbers_in_this_cell,_xyz_in_Å": "the vacant site: -0.13 -0.30 0.12; H 179: 0.00 0.00 0.00; Ga 14: 1.65 0.48 -0.11; In 2: -1.86 0.34 0.52; O 126: 1.96 -0.60 1.58; O 79: -1.37 1.78 -1.47; Ga 20: 1.54 -2.34 0.95; O 102: -2.55 -0.69 -1.22; O 132: -1.49 0.01 2.61; O 167: -1.29 2.25 1.32; O 96: 1.79 2.22 0.65; O 156: 1.35 -2.69 -0.85; O 152: 1.99 1.51 -1.78; O 80: 0.16 -3.29 1.62; Ga 49: -2.36 0.63 -2.48; Ga 32: -0.77 1.67 3.01; O 118: -1.46 -3.50 -0.83; In 4: 2.79 -1.40 -1.78; O 128: -2.70 -2.58 1.58; Ga 52: -2.79 -2.48 -1.61; Ga 19: 0.20 -3.85 -1.55; Ga 12: -1.53 -3.90 1.01; O 112: -3.94 0.05 1.18", "about_this_form": ["A wider search in r²SCAN has since found a lower form at this site and charge.", "In r²SCAN this form's highest filled level lies over the conduction edge or within 0.3 eV of it, so in a larger cell the band may take its electrons.", "Its H is bonded as at charge +1, and metals nearby trap the two further electrons. Except in Ga-rich films with no In, such forms nearly always lie over their site's form at +1 in HSE06, even with the Fermi level at the conduction edge."], "nuclei": [{"nucleus": "²H of atom 179", "is": "an H on metal", "neighbours_(and_how_many_O_each_metal_has)": "Ga at 1.72 Å (3 O), In at 1.96 Å (5 O); nearest O at 2.59 and 2.69 Å", "C_Q_MHz": {"r²SCAN": 0.068, "LAK": 0.072, "HSE06": 0.071}, "η": {"r²SCAN": 0.09, "LAK": 0.09, "HSE06": 0.1}}, {"nucleus": "¹⁷O of atom 126", "is": "the most changed O within 4 Å", "neighbours_(and_how_many_O_each_metal_has)": "Ga at 1.87 Å (4 O), Ga at 1.90 Å (4 O), Ga at 2.03 Å (3 O)", "from_the_defect_Å": 2.57, "in_the_perfect_film": "Ga at 1.78 Å (4 O), Ga at 1.79 Å (4 O)", "moved_from_there_Å": 0.2, "in_the_perfect_film_in_r²SCAN": {"C_Q_MHz": -4.86, "η": 0.86}, "C_Q_MHz": {"r²SCAN": 4.85, "LAK": 4.65, "HSE06": 5.01}, "η": {"r²SCAN": 0.44, "LAK": 0.46, "HSE06": 0.44}}, {"nucleus": "⁷¹Ga of atom 14", "is": "a metal with a share of the trapped electrons", "neighbours": "O at 1.91, 1.99 and 2.03 Å; H at 1.72 Å; nearest metal In at 2.75 Å", "from_the_defect_Å": 1.72, "in_the_perfect_film": "O at 1.84, 1.91, 1.95, 1.98 and 2.10 Å; nearest metal In at 3.05 Å", "moved_from_there_Å": 1.61, "s_electrons_gained_in_r²SCAN": 0.12, "in_the_perfect_film_in_r²SCAN": {"C_Q_MHz": -14.4, "η": 0.74}, "C_Q_MHz": {"r²SCAN": 15.0, "LAK": 15.5, "HSE06": 16.2}, "η": {"r²SCAN": 0.64, "LAK": 0.73, "HSE06": 0.64}}, {"nucleus": "¹¹⁵In of atom 4", "is": "a metal with a share of the trapped electrons", "neighbours": "O at 2.14, 2.17, 2.21 and 2.22 Å; nearest metal Ga at 2.75 Å", "from_the_defect_Å": 3.59, "in_the_perfect_film": "O at 2.07, 2.09, 2.10, 2.18 and 2.29 Å; nearest metal Ga at 3.24 Å", "moved_from_there_Å": 1.72, "s_electrons_gained_in_r²SCAN": 0.17, "in_the_perfect_film_in_r²SCAN": {"C_Q_MHz": -282, "η": 0.81}, "C_Q_MHz": {"r²SCAN": -299, "LAK": -311, "HSE06": -325}, "η": {"r²SCAN": 0.84, "LAK": 0.79, "HSE06": 0.79}}], "other_atoms_within_4_Å": {"columns": "the atom (and its neighbours), its distance from the defect in Å, C_Q in MHz in the perfect film in r²SCAN, the same here in r²SCAN, LAK and HSE06, and η here in r²SCAN", "rows": ["In 2 (5 O and 1 H, was 5 O) 1.88 330 259 254 271 0.53", "O 79 (InGa2, was Ga3) 2.69 6.62 5.32 -4.93 5.53 0.97", "Ga 20 (4 O) 2.76 -20.3 19.6 19.7 20.2 0.89", "O 102 (InGa2) 2.79 5.74 5.76 5.31 6.00 0.35", "O 132 (InGa2) 2.85 4.57 4.71 4.45 4.85 0.17", "O 167 (InGa2, was Ga3) 2.91 4.41 5.17 4.77 5.41 0.46", "O 96 (InGa2) 2.92 5.26 4.91 4.59 5.12 0.68", "O 156 (InGa2) 2.97 5.99 4.59 4.13 4.81 0.89", "O 152 (InGa2) 3.07 5.14 4.91 4.48 5.13 0.45", "O 80 (Ga3) 3.36 5.05 5.03 4.61 5.30 0.58", "Ga 49 (4 O) 3.48 -10.0 -16.6 -16.7 -17.5 0.57", "Ga 32 (4 O) 3.52 13.0 16.1 16.2 16.4 0.80", "O 118 (Ga3) 3.59 5.29 5.22 4.80 5.45 0.17", "O 128 (InGa2, was In2Ga2) 3.73 3.93 3.83 3.56 3.99 0.94", "Ga 52 (4 O) 3.85 -15.6 -11.8 -11.8 -12.3 0.63", "Ga 19 (4 O) 3.93 -17.8 -15.7 -15.5 -16.3 0.62", "Ga 12 (5 O) 3.96 13.0 13.0 13.0 13.5 0.57", "O 112 (In2Ga) 3.97 5.23 5.64 5.31 5.82 0.25"]}, "run_times": ["r²SCAN ground state, with core levels and field gradients, in VASP, 2 runs (180 atoms): 495 to 748 s each on 16 vCPUs (Intel Xeon).", "LAK ground state, with core levels and field gradients, in VASP (180 atoms): 812 s on 16 vCPUs (AMD EPYC).", "HSE06 ground state, with core levels and field gradients, in VASP (180 atoms): 2,302 s on 16 vCPUs (Intel Xeon)."]}